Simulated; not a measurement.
{"formula": "EuGa4", "space_group": "I4/mmm", "property": "Mössbauer parameters", "of": {"nucleus": "151Eu"}, "method": {"name": "r²SCAN", "program": "dft", "known_error": "In our tests its isomer shifts missed 26 measured ones by 1.3 mm/s on average, of a range of 14."}, "notes": ["The parameters are for atoms at rest. Velocities are for the γ ray of 21.54 keV. The coupling is eQVzz, for the ground level's tabulated quadrupole moment Q of +903 mb (Stone, IAEA, INDC(NDS)-0833, 2021).", "The isomer shift is against EuF₃, from the density at the nucleus by a straight line that is fitted to the measured shifts of 26 sites. It spreads the shifts of Eu(II) about half as widely again as they are measured. For Eu(III) it has held only in oxides and a fluoride. Beside Cl and Br, r²SCAN left that ion partly divalent, and its shift 4 mm/s too low. We haven't compared this nucleus's calculated couplings with measured ones.", "Spin–orbit coupling is left out, which can move the gradients at and beside Eu. In our tests it moved some heavy elements' by next to nothing, and Bi's in Bi₂Se₃ by over half.", "The gradients are those of the magnetic state, whose order, uneven filling of the orbitals or slight distortion can give a site a gradient or an asymmetry that the structure's symmetry forbids.", "In a metal, Eu that is really trivalent or of intermediate valence can come out too nearly divalent, with a shift that is several mm/s too low.", "The remaining notes are on the crystal's structure and ground state.", "r²SCAN puts Eu's filled 4f levels too high, which narrows the gap of a compound of divalent Eu or closes it, and its volume can be 5% too small.", "r²SCAN can choose the wrong magnetic order in a metal."], "caution": "The crystal's structure or ground state is in some doubt; see the notes after the results.", "structure": {"cell": {"a": 4.377, "c": 10.53}, "sites": [["Eu", "2a", 0, 0, 0], ["Ga", "4d", 0, 0.5, 0.25], ["Ga", "4e", 0, 0, 0.383]], "relaxed_in": "r²SCAN", "starting_structure": "a measured one from the Crystallography Open Database"}, "values": {"sites": {"Eu": {"isomer_shift_mm_per_s": -11.1, "quadrupole_coupling_mm_per_s": 4.11, "Vzz_1e21_V_per_m2": 3.27, "asymmetry": 0, "Vzz_axis": "along c"}}}, "ground_state": {"method": "r²SCAN", "program": "dft", "energy_above_hull_meV_per_atom": 0, "magnetic_order": "ferromagnetic", "kind_of_order_is_decided_in_this_method": false}, "notes_on_the_results": {"notes": ["No hyperfine field is given, since in our tests at Eu and Gd its contact part was 3 to 8 times the whole measured field.", "The remaining notes are on the crystal's structure and ground state.", "Learned potentials relaxed some other structures of this formula and put them higher, and DFT didn't calculate them, so one may still be lower.", "The magnetic order is undecided, since the lowest states are too close to rank with confidence."]}, "run_times": {"this_property": ["r²SCAN single point with electric field gradients (5 atoms, 4,000 k-points, spin-polarised): 36 s on 16 vCPUs (AMD EPYC).", "r²SCAN single point with electric field gradients (5 atoms, 1,944 k-points, spin-polarised): 70 s on 4 vCPUs (AMD EPYC).", "Together these used 14 vCPU-minutes."]}}